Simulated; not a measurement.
{"formula": "La6Mg2N", "space_group": "Fm-3m", "property": "plasma frequency and Fermi velocity", "method": {"name": "r²SCAN", "program": "The DFT code and BoltzTraP2 26.3.1", "known_error": "In our tests on 28 metals, its plasma frequencies missed the measured ones by 13% in the median and were mostly too high, most of all in the magnets Fe and FeSn, at 1.7 and 2.6 times the measured."}, "notes": ["BoltzTraP2 interpolated the bands from 1240 irreducible k-points. The sums over the Fermi surface are at 300 K, without spin–orbit coupling. The plasma frequency is Drude's, unscreened. All electrons are taken to have one mean free path λ, which isn't calculated. Correlations that make electrons heavier are left out.", "These are the figures of the magnetic order that is given, and can change much with that order.", "The remaining notes are on the crystal's structure and ground state.", "r²SCAN can give a metal moments that are too large, or that the real one lacks, and can choose the wrong order."], "caution": "The crystal's structure or ground state is in some doubt; see the notes after the results.", "structure": {"cell": {"a": 10.439}, "sites": [["La", "24e", 0.2385, 0, 0], ["Mg", "8c", 0.25, 0.25, 0.25], ["N", "4a", 0, 0, 0]], "relaxed_in": "r²SCAN", "starting_structure": "a calculated one from the Alexandria database"}, "values": {"plasma_frequency_eV": 2.8, "rms_fermi_velocity_1e5_m_per_s": 3.28, "resistivity_times_mean_free_path_1e-16_ohm_m2": 22.6, "spin_polarisation_of_current_percent": 3}, "ground_state": {"method": "r²SCAN", "program": "dft", "energy_above_hull_meV_per_atom": 46, "magnetic_order": "ferromagnetic", "kind_of_order_is_decided_in_this_method": false}, "notes_on_the_results": {"notes": ["The mean plasma frequency is 2.01 eV for the majority spin and 1.94 eV for the minority spin, which add in squares. In these sums the two spins have 0.41 and 0.47 states per eV and atom, with root-mean-square velocities of 3.44 and 3.13 × 10⁵ m/s. With one relaxation time, the current's spin polarisation is 3%, in favour of the majority spin.", "The remaining notes are on the crystal's structure and ground state.", "The magnetic order is undecided, since a rougher run with opposed spins, which are slight within the atomic spheres, ended near or below parallel spins and wasn't followed up."]}, "run_times": {"this_property": ["r²SCAN single point with band energies, 12 runs (9 atoms, 7×7×7 k-mesh, spin-polarised): from 15 s (bands at 20 k-points) to 44 s (bands at 620 k-points) on 16 vCPUs (AMD EPYC), summing to 6.5 min.", "BoltzTraP2, band interpolation and Boltzmann transport, 6 runs (9 atoms): from 7 s (14 bands, 20 irreducible k-points) to 39 s (15 bands, 1,240 irreducible k-points) on 4 vCPUs (AMD EPYC), summing to 82 s.", "Together these used 1.8 vCPU-hours."]}}